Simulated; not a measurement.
{"formula": "Na4FeCl6F", "space_group": "F-43m", "property": "magnetic ordering temperature, exchange couplings and magnons", "method": {"name": "r²SCAN+U+rVV10 (U = 2.5 eV on Fe) fit to collinear orders' energies, with a classical Monte Carlo", "program": "The DFT code and UppASD 6.0.2", "known_error": "On oxides and fluorides with a U it was mostly too low, and came within a quarter of the measured ordering temperature for 7 of 9 in our first test but only 1 of 11 in a second, where it gave 0.1 to 2 times the measured one, and it was far too high for a ferromagnetic iodide."}, "notes": ["The couplings are from the energies of collinear orders, with the relaxed crystal held. 4 runs were made, in cells of up to 24 atoms. The k-meshes have 16 to 18 points.", "The Curie–Weiss temperature is much rougher than an ordering temperature, and can have the wrong sign where couplings compete.", "A coupling's neighbours are the number of such pairs that an atom of its first site has, on average.", "With the same couplings, quantum spins S would have mean-field and Curie–Weiss temperatures (S + 1)/S times as large as these classical ones.", "With a U the couplings and magnons may still be too strong. Classical spins order too low, which can hide that in the temperature.", "The remaining notes are on the crystal's structure and ground state.", "In our tests on five chlorides and bromides, the gap in r²SCAN with a U was up to 1.5 eV too narrow. We have tested no fluoride, whose gap may be several eV too narrow.", "r²SCAN+U+rVV10 can choose the wrong magnetic order, or give one to a crystal that really has none."], "caution": "Some of these results are doubtful; see the notes after them.", "structure": {"cell": {"a": 11}, "sites": [["Na", "16e", 0.3619, 0.3619, 0.3619], ["Fe", "4a", 0, 0, 0], ["Cl", "24f", 0.2189, 0, 0], ["F", "4c", 0.25, 0.25, 0.25]], "relaxed_in": "r²SCAN+U+rVV10 (U = 2.5 eV on Fe)", "starting_structure": "a calculated one, made by putting other elements into a structure from the Materials Project or the Crystallography Open Database and relaxing it with the learned potential PET-OMat"}, "values": {"neel_temperature_K": null, "mean_field_temperature_K": 4.7, "curie_weiss_temperature_K": -14, "model_keeps_the_order": true, "magnon_bandwidth_meV": 0.97, "fastest_magnon_speed_km_per_s": 0.81, "mean_spins_with_what_they_induce_μB": {"Fe": 5.0}, "chief_couplings": [{"pair": "Fe–Fe", "distance_Å": 7.78, "neighbours": 12, "spins": "67% opposed", "J_meV": -0.3}]}, "ground_state": {"method": "r²SCAN+U+rVV10", "program": "dft", "energy_above_hull_meV_per_atom": 155, "magnetic_order": "antiferromagnetic"}, "notes_on_the_results": {"notes": ["They are fitted to E = −Σ J e·e over pairs of unit vectors, so a positive J favours parallel spins. There is 1 coupling, out to 7.8 Å, which takes in those of longer bonds. The fit misses the energies by 0.03 meV per spin, where those energies span 2.4 meV per spin. So large a misfit could hide weak couplings that matter, so the results are rough.", "All of one atom's couplings add up to: Fe +1.21 meV. In such a sum each counts as positive where it favours this order. In the model, parallel spins lie 2.4 meV per spin above this order, with the structure held.", "In the model this order is stable against every small turn, so no spiral, canting or other order lies lower.", "In a classical Monte Carlo (UppASD) it orders at 1.6 K, against 4.7 K in mean field. In two directions or three the order has next to no stiffness against a slow twist, since its couplings are weak there, or cancel. The Monte Carlo's figure then rests on what little holds the order together, and on the shape of the sample that was simulated, so it isn't given as a value. Whether and where the real crystal orders would also depend on quantum fluctuations and on the anisotropy, which is left out.", "The magnons are from linear spin-wave theory without anisotropy. The long waves' speed in the slowest direction couldn't be settled."]}, "run_times": {"this_property": ["r²SCAN+U+rVV10 single point, 4 runs (24 atoms, spin-polarised): from 32 s (16 k-points) to 61 s (18 k-points) on 4 vCPUs (Intel Xeon), summing to 2.8 min.", "UppASD, classical Heisenberg Monte Carlo temperature scan with the model's ground state and spin waves (2 spins and 12 couplings per cell, supercells of some thousands of spins): 19 s on 16 vCPUs (AMD EPYC).", "Together these used 16 vCPU-minutes."]}}